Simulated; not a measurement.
{"formula": "YPtCuSi2", "space_group": "I-4m2", "property": "optical response and colour of a metal", "method": {"name": "r²SCAN", "program": "dft", "known_error": "In our tests on 21 metals, its reflectance near 633 nm missed the measured one by 4 percentage points in the median, but by 19 to 28 in copper, TiN and AuAl₂, and in an earlier test by 38 in VN."}, "notes": ["The spectrum is that of independent particles, without local fields or spin–orbit coupling. The free electrons' damping isn't calculated, but taken as 0.1 eV. The transitions between bands are smeared by 0.1 eV, and their lifetimes, which would smooth peaks and dips, are left out.", "A reflectance is a flat surface's at normal incidence, and the colour is that of its mirror reflection in daylight. They and ε are means over polarisations. The film is free-standing and has that mean ε, and the sunlight is AM1.5G. The sphere is far smaller than the wavelength, and a value for a range is a mean over photon energy.", "r²SCAN puts the filled d bands of Cu too high, so any transitions from them begin too low, in a true metal by some tenths of an eV.", "The lowest plasmon is taken as the first energy at which ε₁ rises through zero with an ε₂ under 2, or under 5 if that zero is sharp. The strongest peak of energy loss can lie far higher. Over 8 eV ε₁ often grazes zero, so the plasmon can be many eV wide, and another zero could have counted. Its energy hasn't been tested against measurement."], "values": {"unscreened_plasma_energy_of_free_electrons_eV": 5.26, "least_unscreened_plasma_energy_over_polarisations_eV": 4.8, "polarisation_of_plasmon_and_onset": "along c", "lowest_plasmon_eV": 16.49, "interband_onset_eV": null, "reflectance_percent": {"450 nm": 42, "550 nm": 44, "633 nm": 48, "650 nm": 49}, "permittivity_at_633_nm": {"ε1": -0.57, "ε2": 13}, "interband_ε2": {"0.5 eV": 26, "0.75 eV": 27, "1 eV": 33, "1.25 eV": 21, "1.5 eV": 13, "2 eV": 13, "3 eV": 13, "5 eV": 8.3}, "plasmonic_quality_−ε1/ε2_at_633_nm": 0.04, "colour_CIELAB": {"L*": 72, "a*": 2, "b*": 2, "C*": 3}, "sunlight_absorbed_by_an_opaque_piece_percent": 44, "daylight_through_a_10_nm_film_percent": 35, "width_of_hyperbolic_range_eV": 0.0, "absorption_of_a_small_sphere_in_water_um2_per_um3": {"400 to 700 nm": 18, "700 to 1350 nm": 7.1}, "mean_interband_ε2_from_800_to_2500_nm": 24}, "structure": {"cell": {"a": 4.043, "c": 9.998}, "sites": [["Y", "2a", 0, 0, 0], ["Pt", "2c", 0, 0.5, 0.25], ["Cu", "2d", 0, 0.5, 0.75], ["Si", "4e", 0, 0, 0.3829]], "relaxed_in": "r²SCAN", "starting_structure": "a calculated one from the Alexandria database"}, "ground_state": {"method": "r²SCAN", "program": "dft", "energy_above_hull_meV_per_atom": 8, "magnetic_order": "none"}, "notes_on_the_results": {"notes": ["The free electrons' plasma energy is 5.26 eV (4.8 across c and 6.1 along c). The plasmon is given for light polarised along c, where the crystal conducts best. That polarisation's ε₁ first rises through zero at 2.02 eV, but with an ε₂ of 9.5 that is too damped to count as a plasmon. The lowest zero that is sharp, or has little loss, is the plasmon at 16.49 eV.", "Up to 8 eV, the mean ε₂ of the transitions between bands has a local peak of 32 at 1.0 eV. For light polarised along c, the ε₂ of the transitions between bands is already over 1 at 0.3 eV, the lowest energy that is looked at, so no onset is given. A clear window, in which it stays under 1 just above the plasmon, is looked for only where the plasmon lies under 5 eV.", "At 633 nm, depending on the polarisation, it reflects 50% across c and 42% along c, a contrast of 8 points.", "The absorption of a small sphere of it in water has no strong, clear peak between 0.5 and 5 eV, but rises to 57 μm² per μm³ by 5 eV. The sphere's plasmon needs ε₁ near −3.5 and a small ε₂.", "From 3.49 eV to 4.19 eV, ε₁ is negative for one polarisation and positive for another, and that is the widest of several such stretches. But to count as hyperbolic it has to be larger in size than ε₂ in both, and no such range is 0.05 eV wide. Within that stretch it comes nearest at 3.72 eV, where ε is −1.0 + 11i across c and 1.9 + 9.7i along c."]}, "run_times": {"this_property": ["r²SCAN single point with independent-particle optics (5 atoms, 864 k-points, 65 bands, k·p interpolation between the k-points): 41 s on 4 vCPUs (AMD EPYC)."]}}